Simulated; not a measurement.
{"step": "Ru(C2H5)Cp(CO)2* → Ru(C2H5)(CO)2* + (Cp)*", "covered_by": "(Cp)*, 3 in the cell, or 1.9 a nm²", "abbreviations": {"Cp": "cyclopentadienyl, C5H5"}, "face": "Ru(0001)", "about": "Part of a network of reactions for the thermal atomic layer deposition of Ru on itself. The slab was cut from the crystal at rev-vdW-DF2's lattice (a = 2.711, c = 4.276 Å), and is 6.4 Å thick, with its lowest 50% of atoms held. In rev-vdW-DF2's tests of this slab with Cl, CO and an adatom, a finer k-mesh than the energies' moved an energy of adsorption by up to 0.01 eV (0.5%), a wider cell (where the site was the same) by 0.01 eV (0.6%), and more held layers by 0.07 eV (3.3%), where the percentages are of those energies' mean size.", "method": "Plane-wave PAW DFT in our DFT code. rev-vdW-DF2 made the structures and vibrations, from starts that learned potentials proposed, and r²SCAN+rVV10, optB88-vdW and RPBE are single points on those structures. optB88-vdW is close kin to rev-vdW-DF2, so their agreement shows little. RPBE has no dispersion, so it binds large fragments too weakly, to the slab and to each other. A star marks what is adsorbed. Energies are electronic, with no zero-point energy unless they say so. PET-MAD ran with D3 dispersion. The slab is Ru100, with its lowest 50 atoms held, in a cell of 1.59 nm² by 25 Å, with a dipole correction. Its k-mesh is 2×2 shifted for structures and 3×3 shifted for energies, which are extrapolated from a Gaussian smearing of 0.2 eV. Each energy had a search for lower electronic states. rev-vdW-DF2's also tested for a magnet, and the other methods have spin only where it found one. In a bond or a structure the slab's atoms are marked (s) and the layer's (l), and z is from the slab's highest atom under the layer alone. Atoms count as bonded within 1.22 times the sum of their covalent radii plus 0.1 Å, and hollows of different stacking aren't told apart. Wavenumbers are with the slab held still, so by the reduced mass the stretch of a bond to one of its atoms is too low, by up to about half where that atom is much the lighter. The layer is held still too, so the stretch of a heavy atom's bond to one of its light atoms can be several times too low. The layer's copies are spectators, and whatever the equation names is added to them. Every structure has that same count, which stay whole on the slab but are arranged anew, and its energy is taken against the layer alone, as its own search arranged it, which needn't be the lowest way. What is added can squeeze the spectators into the rest of a small cell, which can cost more than on a wide face at this coverage. Only a metal atom that is added, bare or in a complex, may bond to spectators, and not if one of its ligands is their like. Any other bond to one counts as another species, and so as another step. Whether such a layer would form, or last at a process's temperature, isn't tested here. Each reactant and product is at its lowest found, in a cell of its own with the whole layer. But Ru(C2H5)Cp(CO)2* was sought by landing the free molecule, so a lower form may lie behind a barrier. A path may pass through such a form, and the values still count from the given one.", "the_layer_alone_in_rev-vdW-DF2": {"copies_by_their_bonds": {"C to 1 Ru (×5)": 3}}, "search": "The learned potential PET-MAD began 64 scans, tried tops in 240 further arrangements of the spectators, and refined the lowest. DFT tried 2 of its lowest paths, and a lower one may exist. Moves between sites, of the spectators too, are taken to be faster than the step.", "known_errors": ["Against 15 barriers of small molecules on Ru, Rh, Ir and NiAl, derived from measurements (three are those of functionals that match molecular beams, one of them RPBE), the mean absolute error was 0.41 eV (46% of the mean size) in rev-vdW-DF2, 0.50 (55%) in r²SCAN+rVV10, 0.35 (39%) in optB88-vdW and 0.16 (18%) in RPBE. On average rev-vdW-DF2 put the 7 from the gas 0.56 eV (77%) too low, the 5 splittings on the surface 0.29 eV (31%) too low and the 3 recombinations 0.28 eV (22%) too high. In rev-vdW-DF2, 29 differences between them of over 0.2 eV (0.87 on average) were 58% off, and 86% had the right sign. So rev-vdW-DF2 missed our pass mark (0.2 eV and 25%, with differences under 50% off and 85% right in sign). RPBE met it. Trends between faces are barely tested. No measured case had a halogen, a precursor or a large ligand, or was on Mo or a silicide.", "In all 26 whole reactions that were checked against tabulated enthalpies (of metal halides, carbonyls and RuO₄), all four methods put the way from the gaseous precursor to the film too far uphill, by a mean 1.6 to 1.9 eV a molecule (47% to 57% of the mean size). Their spread doesn't show this error, and how it's shared among the steps is unknown.", "That check is of clean faces. Among spectators only two values were checked, water's binding among O on Ru and CO's barrier to burning among O on Rh (with 0.44 of a layer, against the measured 0.5), and the mean absolute error was 0.18 eV (20% of the mean size) in rev-vdW-DF2, 0.33 (37%) in r²SCAN+rVV10, 0.18 (21%) in optB88-vdW and 0.27 (30%) in RPBE. These are too few for a pass.", "A lower arrangement may exist. A fragment that is no step's reactant has seldom had such a start.", "Of 161 random states and tops on covered faces, a search twice as long from another seed found one lower by over 0.1 eV for 29 (18%), by 1.12 eV at most, and only a higher one for 25. It found one for 1 of the 2 that had none.", "In 14 random cases with no spin in the narrower cells, VASP's r²SCAN+rVV10 gave the saddles' heights over their two ends within 0.008 eV of this program's on average (1.0% of their mean size), and 0.04 eV at worst."], "outcome": "The top is a saddle that was converged on DFT's forces, with a negative curvature along its mode. DFT relaxations from its two sides gave the structures before and after it. Those could stop at 0.05 eV/Å, so either may be a shelf and no true minimum. It's the highest point of a path of several stages, not all of which DFT followed. The reactants are still whole on both sides of this saddle, so it only changes how they're bound. A further search went on from there towards the products, and its top lies 0.24 eV lower in rev-vdW-DF2.", "top_above_the_reactants_eV": {"covered": {"rev-vdW-DF2": 0.89, "r²SCAN+rVV10": 0.86, "optB88-vdW": 0.97, "RPBE": 1.26, "range": "0.40 eV, 40% of their mean size (0.11 eV without RPBE)"}, "clean": {"r²SCAN+rVV10": 0.6, "optB88-vdW": 0.54, "RPBE": 0.68}}, "top_above_the_free_molecule_eV": {"covered": {"rev-vdW-DF2": -1.91, "r²SCAN+rVV10": -2.44, "optB88-vdW": -1.74, "RPBE": 1.44, "range": "3.88 eV, 206% of their mean size (0.70 eV without RPBE)", "signs": "differ, but only by RPBE's"}, "clean": {"rev-vdW-DF2": -2.25, "r²SCAN+rVV10": -2.71, "optB88-vdW": -2.11, "RPBE": 0.33}}, "rise_of_the_top_from_the_clean_face_eV": {"r²SCAN+rVV10": 0.26, "optB88-vdW": 0.37, "RPBE": 1.1, "signs": "agree"}, "entrance": "PET-MAD pressed the molecule through the layer onto the slab and lifted it off in several ways, and DFT relaxed only the highest point of the lowest one or two, with the height of its centre held and springs that keep its bonds from stretching far, which can raise it. A point whose layer then moved by over 0.8 Å is passed over, so the easiest way in may be lower. It lay 4.1 Å from the slab, and at -0.32 eV against the free molecule in rev-vdW-DF2. So no clear barrier over the gas was seen, but the potential may hide one further in.", "rates": {"about": "By transition-state theory, at kT/h over the highest in free energy of the top and the two sides, with no tunnelling, diffusion or count of equivalent paths. Where two fragments meet, a constant is per site, and is to be multiplied by both coverages. The adsorbate's atoms vibrate harmonically on a rigid slab, with imaginary modes and those under 50 cm⁻¹ raised to that, which understates the entropy of what is loosely bound. They leave out the layer's own vibrations and the entropy of its arrangements. The products apart have no energy here, so no rise to them is counted.", "°C": [200, 300, 400], "forward": {"rev-vdW-DF2_zero_point_change_to_the_top_eV": -0.11, "rev-vdW-DF2_prefactor_over_the_top_at_300_°C_per_s": "4.5e+12", "log10_rate_constant_per_s": {"rev-vdW-DF2": [4.3, 5.8, 6.9], "r²SCAN+rVV10": [4.6, 6.0, 7.1], "optB88-vdW": [3.5, 5.1, 6.3], "RPBE": [0.3, 2.5, 4.1], "range": [4.3, 3.5, 3.0], "range_without_RPBE": [1.1, 0.9, 0.8]}}, "from_the_gas": {"about": "Of an ideal gas that is trapped at every collision, and then either leaves or takes this step, on 15 sites a nm². It assumes a free way to where the path begins, which may be a ready hole in the layer, so the real chance may be orders of magnitude lower.", "collisions_per_site_and_s_at_10_Pa": [5100.0, 4600.0, 4300.0], "log10_chance_per_collision_if_the_way_in_is_free": {"rev-vdW-DF2": [0.0, 0.0, 0.0], "r²SCAN+rVV10": [0.0, 0.0, 0.0], "optB88-vdW": [0.0, 0.0, 0.0], "RPBE": [-21.4, -18.8, -17.0], "range": [21.4, 18.8, 17.0], "range_without_RPBE": [0.0, 0.0, 0.0]}}}, "in_rev-vdW-DF2": {"apart": {"Ru(C2H5)Cp(CO)2*": "Ru to 3 Ru; C to 3 Ru (×2); O to 1 Ru (×2)"}, "along_the_path": {"before": {"eV_against_the_top_on_the_structures_mesh": -0.46, "parting_Ru1–C15_Å": 2.13, "bonded": "Ru to 4 Ru; C to 1 Ru (×2); C to 2 Ru; H to 1 Ru; C to 3 Ru (×2); O to 1 Ru (×2)"}, "top": {"eV_against_the_top_on_the_structures_mesh": 0.0, "parting_Ru1–C15_Å": 2.2, "bonded": "Ru to 3 Ru; C to 1 Ru (×3); C to 2 Ru (×2); H to 1 Ru; O to 1 Ru"}, "after": {"eV_against_the_top_on_the_structures_mesh": -0.45, "parting_Ru1–C15_Å": 2.47, "bonded": "Ru to 3 Ru; C to 1 Ru (×3); C to 2 Ru (×2); H to 1 Ru; O to 1 Ru"}}, "at_the_top": {"bonds_to_the_slab_Å": {"Ru1–Ru(s)": [2.58, 2.7, 2.95], "C9–Ru(s)": [2.28], "C11–Ru(s)": [2.28, 2.29], "H12–Ru(s)": [1.92], "C13–Ru(s)": [2.28], "C19–Ru(s)": [2.01, 2.36], "O20–Ru(s)": [2.33], "C21–Ru(s)": [1.97]}, "own_bonds_Å": {"Ru1–C2": 2.17, "C2–C5": 1.52, "C9–C11": 1.47, "C11–C13": 1.45, "Ru1–C15": 2.2, "C13–C15": 1.46, "Ru1–C17": 2.38, "C9–C17": 1.47, "C15–C17": 1.43, "Ru1–C19": 1.95, "C19–O20": 1.24, "Ru1–C21": 2.16, "C21–O22": 1.2}, "bader_charge_e": -1.21, "bader_charges_e": {"Ru1": 0.54, "C2": -0.12, "C5": 0.02, "C9": -0.14, "C11": -0.2, "C13": -0.12, "C15": -0.14, "C17": -0.08, "C19": 0.53, "O20": -1.12, "C21": 0.61, "O22": -1.13}, "work_function_eV": {"the_layer_alone": 3.97, "with_it": 3.95}, "wavenumbers_cm-1": "55i 55 86 104 108 118 142 147 160 172 184 221 245 255 271 275 284 298 312 353 357 400 440 462 529 550 561 660 678 704 728 765 792 828 874 913 929 945 981 988 1004 1042 1116 1150 1161 1202 1247 1287 1306 1346 1361 1421 1439 1444 1484 1662 2573 2906 2960 2971 2996 3022 3026 3066 3089 3120", "to_the_nearest_spectators_Å": ["O22–H(l) 1.92", "H10–H(l) 2.21", "O20–H(l) 2.34"], "structure_Å": "Ru1 0.00 0.00 2.11; C2 -0.66 0.90 3.98; H3 0.07 1.66 4.28; H4 -1.61 1.43 3.79; C5 -0.85 -0.14 5.08; H6 -1.44 0.29 5.91; H7 0.10 -0.47 5.51; H8 -1.40 -1.03 4.73; C9 3.30 0.39 2.17; H10 4.16 1.00 2.48; C11 3.51 -0.99 1.73; H12 4.57 -1.42 1.78; C13 2.45 -1.82 2.26; H14 2.53 -2.90 2.41; C15 1.66 -0.99 3.16; H16 1.12 -1.41 4.01; C17 2.15 0.35 3.07; H18 1.96 1.12 3.82; C19 0.16 1.87 1.60; O20 0.09 3.00 2.10; C21 -2.14 -0.05 1.84; O22 -2.82 -0.46 2.74; Ru(s) -0.66 -1.46 -0.06; Ru(s) -1.98 0.88 0.11; Ru(s) 0.76 1.02 -0.13; Ru(s) 3.41 0.93 -0.04; Ru(s) 2.05 -1.44 0.04; Ru(s) 4.79 -1.40 -0.13; Ru(s) -0.61 3.33 -0.09; H(l) -4.48 -1.38 2.46; H(l) 3.23 2.99 2.42; H(l) -1.14 4.93 2.56"}}, "notes": ["On the clean face, the reactants are still whole on both sides of the saddle, so it only changes how they're bound.", "The two faces' tops are bound in unlike ways, so their difference includes a change of path.", "In RPBE the reactant lies above the free molecule at this structure, so barriers and rates from that state mean little there."], "run_times": ["a search for a fragment's layers with the learned potential PET-MAD (180 atoms): 3,117 s on 16 vCPUs (AMD EPYC).", "anneals by molecular dynamics, and relaxations with a learned potential, and not DFT (130 atoms): 112 s on one shared H100.", "relaxations with a learned potential, and not DFT (130 atoms): 1 s on one shared H100.", "rev-vdW-DF2 relaxation of a slab in our DFT code, 4 runs (130 atoms): 353 to 556 s each on 16 vCPUs (AMD EPYC).", "rev-vdW-DF2 single point on a slab in our DFT code, with a search for lower electronic states, 3 runs (130 to 152 atoms): 96 to 916 s each on 16 vCPUs (AMD EPYC).", "a search for a fragment's poses with the learned potential PET-MAD (122 atoms): 853 s on 16 vCPUs (AMD EPYC).", "a search for a step's saddles with the learned potential PET-MAD, 4 runs (122 to 152 atoms): 2,465 to 8,630 s each on 16 vCPUs (AMD EPYC, Intel Xeon).", "a search for a fragment's poses among spectators with the learned potential PET-MAD (152 atoms): 1,882 s on 16 vCPUs (AMD EPYC).", "rev-vdW-DF2 search for a saddle and its ends in our DFT code, with the learned potential PET-MAD choosing the steps, 2 runs (152 atoms): 2,368 to 9,378 s each on 16 vCPUs (AMD EPYC, Intel Xeon).", "r²SCAN+rVV10 single point on a slab in our DFT code, with a search for lower electronic states, 2 runs (130 to 152 atoms): 556 to 754 s each on 16 vCPUs (AMD EPYC, Intel Xeon).", "optB88-vdW single point on a slab in our DFT code, with a search for lower electronic states, 2 runs (130 to 152 atoms): 99 to 399 s each on 16 vCPUs (AMD EPYC, Intel Xeon).", "RPBE single point on a slab in our DFT code, with a search for lower electronic states, 2 runs (130 to 152 atoms): 92 to 96 s each on 16 vCPUs (AMD EPYC).", "rev-vdW-DF2 force constants of an adsorbate by finite differences in our DFT code, 4 runs (152 atoms): 1,070 to 3,358 s each on 16 vCPUs (AMD EPYC, Intel Xeon)."]}